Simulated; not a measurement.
{"formula": "Sc2ZrGa9", "space_group": "P4/mmm", "property": "orbital make-up of the electronic states", "method": {"name": "r²SCAN, with Löwdin's projections of the states", "program": "our DFT code", "known_error": "In our tests on 61 crystals, our DFT code and VASP agreed within 0.05 eV on a centre and 1 point on a share nine times in ten, but another choice of orbitals often changes a share by 10 to 60% of itself, and typically moves a centre by 0.1 eV, or by 0.3 for an early metal's d and 0.7 for a metal's p."}, "notes": ["Our DFT code projects the states on free atoms' orbitals, made orthogonal by Löwdin's method, and our own script averages over energy, so counts and shares are approximate.", "A shell's centre is the mean energy of the middle 80% of its filled states, over all its element's atoms, and its marks are the means around their 10% and 90% points. Its count includes its share of the bonds, so a formally empty shell has one too.", "Energies are from the Fermi level, and states are counted down to −17 eV. A shell may have gaps between its marks, so its centre is a mean and needn't be a level. Weight in a distant band can pull a mark far out, and the centre too.", "Densities of states are of both spins, and are converged to about 5%, except beside narrow peaks and in dips. Those at the Fermi level are averaged over about 0.1 eV, so beside a steep edge they take in its tail.", "The rest of the states lies in shells that aren't named, such as most elements' outer s, or in no orbital, as between the atoms. Most metals' empty p shells aren't projected on, so their neighbours' counts and shares take in part of that weight.", "The d shell of Sc is wide enough to take in part of the neighbours' states, so its weight in the filled states and at the Fermi level can be too high."], "values": {"filled_shells": {"Sc 3d": {"electrons_per_atom": 2.1, "centre_eV": -2.37, "lower_mark_eV": -6.4, "upper_mark_eV": -0.4}, "Zr 4d": {"electrons_per_atom": 3.3, "centre_eV": -2.8, "lower_mark_eV": -6.7, "upper_mark_eV": -0.6}, "Ga 4s": {"electrons_per_atom": 1.1, "centre_eV": -6.56, "lower_mark_eV": -10.2, "upper_mark_eV": -2.1}, "Ga 4p": {"electrons_per_atom": 2.0, "centre_eV": -3.98, "lower_mark_eV": -8.8, "upper_mark_eV": -1.1}}, "states_at_the_fermi_level_per_eV_per_atom": 0.37, "mean_states_per_eV_per_atom_in_ranges_from_the_fermi_level": {"−1.5 to 0 eV": 0.32, "−0.3 to 0 eV": 0.39, "0 to 0.3 eV": 0.29, "0 to 1.5 eV": 0.41}, "shares_at_the_fermi_level_percent": {"Ga 4p": 41, "Ga 4s": 22, "Sc 3d": 20, "Zr 4d": 12, "the rest": 4}, "states_at_the_fermi_level_per_eV_per_atom_of_its_element": {"Sc 3d": 0.44, "Zr 4d": 0.55, "Ga 4s": 0.11, "Ga 4p": 0.2}}, "structure": {"cell": {"a": 4.082, "c": 12.2}, "sites": [["Sc", "2g", 0, 0, 0.333], ["Zr", "1a", 0, 0, 0], ["Ga", "1c", 0.5, 0.5, 0], ["Ga", "2e", 0, 0.5, 0.5], ["Ga", "2h", 0.5, 0.5, 0.3337], ["Ga", "4i", 0, 0.5, 0.1693]], "relaxed_in": "r²SCAN", "starting_structure": "a calculated one from the Alexandria database"}, "ground_state": {"method": "r²SCAN", "program": "our DFT code", "energy_above_hull_meV_per_atom": 9, "magnetic_order": "none"}, "notes_on_the_results": {"notes": ["Within 1.5 eV of the Fermi level the density of states, per eV and atom and averaged over about 0.1 eV, is highest (0.51) at +0.95 eV. Within 1.5 eV of the Fermi level it is lowest (0.28) at +0.15 eV."]}, "run_times": {"this_property": ["Our DFT code, r²SCAN single point with density of states (12 atoms, 243 k-points, 1,536-point k-mesh for the density of states): 23 s on 16 vCPUs (AMD EPYC)."]}}